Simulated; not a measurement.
{"formula": "FeF2", "space_group": "P4_2/mnm", "property": "the elastic constants, and the bulk, shear and Young's moduli", "method": {"name": "small strains, starting from the crystal as relaxed in MS2", "program": "VASP 6.6.1", "run_in": "MS2", "as_run": ["VASP strained the relaxed crystal, in MS2."], "in_general": "The cell is strained slightly along each independent direction, its atoms are relaxed, and the elastic constants are read from the stresses, in the ground state's own method and magnetic order. The moduli are Hill's means for a dense polycrystal at 0 K. They say how a perfect crystal gives at first, and nothing of when it yields or breaks. Our DFT code, VASP or ABINIT gives the forces and stresses, and our own scripts fit the constants to them. Outside our DFT code they also relax the atoms, and they correct VASP's stress for its cutoff."}, "notes": ["VASP strained the relaxed crystal, in MS2."], "caution": "Some of these results are doubtful; see the notes after them.", "structure": {"cell": {"a": 4.67, "c": 3.331}, "sites": [["Fe", "2a", 0, 0, 0], ["F", "4f", 0.3001, 0.3001, 0]], "relaxed_in": "MS2", "starting_structure": "a measured one from the Crystallography Open Database"}, "values": {"bulk_modulus_in_GPa": 106, "shear_modulus_in_GPa": 32, "Young's_modulus_in_GPa": 87}, "notes_on_the_results": {"notes": ["Elastic constants in GPa (atoms relaxed under strains of about 1%, x along a and y in the plane of a and b): C₁₁ = 119, C₁₂ = 95.8, C₁₃ = 91.7, C₃₃ = 172, C₄₄ = 33.4, C₆₆ = 76.8.", "A polycrystal, by Hill's mean: bulk modulus 106 GPa, shear modulus 31.8 GPa, Young's modulus 86.8 GPa, Poisson's ratio 0.36. The crystal is so anisotropic that the mean is only a rough guide, since Reuss's and Voigt's bounds put the shear modulus between 26.2 and 37.4 GPa."]}, "run_times": {"this_calculation": ["The learned potential PET-OMat, finite-difference Hessian to precondition DFT's relaxation, 5 runs (6 atoms): 9 to 10 s each on 4 vCPUs (AMD EPYC), summing to 47 s.", "VASP, MS2 relaxation in a fixed cell for the elastic constants, 5 runs (6 atoms, 216 k-points, spin-polarised): from 3.8 min (2 steps) to 11 min (4 steps) on 16 vCPUs (AMD EPYC), summing to 37 min.", "Together these used 10 vCPU-hours."]}}